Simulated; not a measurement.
{"formula": "TiOF", "space_group": "P2/m", "property": "Bader charges", "method": {"name": "r²SCAN+U (U = 1.4 eV on Ti), with Bader's analysis of the density", "program": "our DFT code", "known_error": "In our tests on over 100 crystals, our DFT code's and VASP's mean charges of an element differed by 0.01 e in the median, and by about 0.3 e at most, in perchlorates, where our DFT code's match a calculation with all the electrons."}, "notes": ["A Bader charge is not an oxidation state: in a salt it's usually smaller, and in an alloy it also counts how the atoms share the space.", "Our own script averages the atoms' charges, and gives any maximum of the density on a bond between two like atoms of a non-metal or metalloid to those atoms.", "The remaining notes are on the crystal's structure and ground state.", "r²SCAN+U can choose the wrong magnetic order, or give one to a crystal that really has none.", "A U can give moments to a compound with one d electron that really has none, as it does the metal SrVO₃, and VO₂, whose ions really pair.", "With a U, an order of the d orbitals can distort a crystal far more than it really does."], "values": {"mean_charges_e": {"Ti": 2.1, "O": -1.34, "F": -0.76}, "mean_basin_volumes_Å3": {"Ti": 7.9, "O": 12.8, "F": 12.7}}, "structure": {"cell": {"a": 2.859, "b": 2.957, "c": 3.948, "beta": 91.86}, "sites": [["Ti", "1a", 0, 0, 0], ["O", "1e", 0.5, 0.5, 0], ["F", "1c", 0, 0, 0.5]], "relaxed_in": "r²SCAN+U (U = 1.4 eV on Ti)", "starting_structure": "a calculated one from the Materials Project"}, "ground_state": {"method": "r²SCAN+U", "program": "our DFT code", "energy_above_hull_meV_per_atom": 65, "magnetic_order": "antiferromagnetic"}, "notes_on_the_results": {"notes": ["The remaining notes are on the crystal's structure and ground state.", "The crystal's relaxation began in space group P4/mmm with 3 atoms in the primitive cell, and didn't keep that symmetry.", "The crystal lies 65 meV per atom above another structure of this formula, one from our own calculations in space group Pmn2_1."]}, "run_times": {"this_property": ["Our DFT code, r²SCAN+U single point with Bader charges (6 atoms, 3,456 k-points, spin-polarised): 41 s on 16 vCPUs (AMD EPYC)."]}}